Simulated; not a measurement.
{"material": "amorphous SiO₂/largely crystalline HfO₂ with an oxide layer of 75% Po and 25% Dy", "family": "dipole layers between amorphous silica and largely crystalline hafnia", "design": {"dopant": "Dy", "codopant": "Po", "share": 75}, "added_cations_1e14_per_cm2": {"Dy": 1.81, "Po": 5.44}, "method": "Learned potentials made this structure. NEP89 quenched the two films, and PET-MAD relaxed them, and then, with every mass set to 25 u, melted the middle of the stack at 5000 K, held it at 3200 K for 4.5 ps, cooled it to 1400 K in 9 ps and then to 100 K, and relaxed it. r²SCAN in our DFT code at 500 eV (PAW, Γ point, dipole correction) then relaxed it for up to 12 steps, towards 0.12 eV/Å. Atoms tagged 0 stayed where the potentials put them, and those tagged 2 moved as one body. The undoped stacks' and crystalline oxides' values were calculated beforehand in our DFT code, with the same PAW files. A threshold shift is the vacuum step of a blank, which is the same stack with a layer of HfO₂, less this stack's. The learned potential is poor for open 4f shells, so it melted Y in place of Dy, and only the DFT relaxation tells the two apart. There Dy is trivalent, with its 4f electrons held in the core, so their levels are left out of the gap.", "check_against_measurements": "This method missed its check: for six elements, differences between mean shifts were 0.32 V off, where 0.25 was allowed and predicting no change gives 0.44. That supports a large change's direction, and not its size. The other quantities are unchecked. Measured with Dy alone, in other stacks: about −0.25 V from a 1 nm cap, of which an unknown share reached the interface (Van Elshocht et al., Journal of Vacuum Science and Technology B 27, 209, 2009). No measured shift was compared for Po.", "limits": "There is no silicon channel, gate metal or fixed charge, and the layer was put at the interface by hand. The potentials have no explicit long-range electrostatics. PET-MAD's energies favour large dipoles more than r²SCAN's do, so it probably exaggerates differences between layers. The slab's free faces can set its gap. The melt's height is fixed by an assumed volume for each oxide, which the added thickness mostly repeats.", "note": "This is one small glass. Its step scatters from glass to glass by 0.6 to 1.2 V, depending on the layer, so only the mean of many is a prediction. A state's shares are as our DFT code divides it among the atoms, and another division would give other shares.", "caution": "Some of these results are doubtful; see the notes after them.", "zero_of_the_shifts": "The blank only adds HfO₂ to HfO₂, which should shift nothing, yet its vacuum step lies 0.26 ± 0.05 V from that of the stack with no layer, for an unknown cause. So the zero of these shifts is unsure by about that much, and those from the blank were mostly more negative than the measured ones.", "threshold_shift_of_all_cells_V": {"mean": -0.756, "standard_error": 0.068, "cells": 127, "mean_from_the_stack_with_no_layer": -0.495}, "r2SCAN": {"vacuum_step_hafnia_less_silica_eV": -0.881, "slab_gap_eV": 2.911, "highest_filled_state_shares": {"O": 0.95, "Si": 0.0, "Hf": 0.04, "Po": 0.0, "Dy": 0.0}, "lowest_empty_state_shares": {"O": 0.47, "Si": 0.01, "Hf": 0.05, "Po": 0.46, "Dy": 0.01}, "threshold_shift_V": -0.976, "largest_force_left_eV_per_angstrom": 0.143, "dopants": {"Dy": {"effective_coordination_number": 6.37, "oxygen_bond_angstrom": 2.298, "share_of_its_oxygens_on_Si": 0.64, "share_of_its_oxygens_on_Hf": 0.55}, "Po": {"effective_coordination_number": 3.85, "oxygen_bond_angstrom": 2.098, "share_of_its_oxygens_on_Si": 0.52, "share_of_its_oxygens_on_Hf": 0.43}}, "Si_O_Si_bridges": 37, "oxygens_on_one_Si": 22, "O_O_bonds": 0}, "structure_from_the_learned_potentials": {"cell_angstrom": [10.5, 10.5, 30.0], "elements": "O O Si O Si O O O O O Si Si O O O O O O O Si O O Si O O O O O Si O O O O Si O Si O Si O O Si O O O Si O O O Si O Si Si Si Si Si O O O O O O O O O Si Si Si Si O Si O Si Hf O O O Hf Hf O O O O O O Hf Hf O O O O O O O O O O O O O O O Hf Hf O O Hf Hf O O Hf Hf O O O Hf O O Hf Hf Hf O Hf O O O O O Hf O O Hf Hf O Hf O O O O Hf Hf O O Hf Hf Po O Po O O O O O Po O Dy Po O Po Po O O O Dy O O O O", "tags": "00010011011110000011101100110101000001010110010010111111110011111000000011221221212122212111122122222211211112222122112211212112221121111212111211111111111111111111111", "positions_angstrom": [[3.497, 2.172, 6.503], [4.709, 10.22, 8.83], [0.591, 2.062, 8.865], [7.372, 2.427, 9.785], [2.102, 1.363, 6.513], [1.678, 7.81, 5.405], [3.226, 3.275, 10.631], [7.29, 1.169, 12.953], [9.574, 1.588, 8.521], [9.018, 0.099, 10.358], [7.594, 6.022, 9.288], [7.999, 6.922, 11.894], [4.641, 7.605, 14.555], [1.025, 2.388, 5.848], [9.637, 4.157, 6.596], [4.038, 8.484, 6.057], [7.383, 0.137, 8.472], [5.687, 0.768, 6.663], [4.601, 8.695, 10.82], [3.356, 7.435, 15.55], [8.485, 8.189, 11.012], [10.448, 8.305, 9.138], [5.783, 2.254, 10.192], [8.09, 5.674, 10.788], [1.365, 6.654, 7.786], [8.922, 6.267, 8.217], [6.492, 7.221, 9.563], [2.204, 7.451, 10.037], [2.509, 8.99, 6.163], [3.412, 7.662, 17.196], [2.26, 10.498, 5.638], [2.417, 8.761, 15.216], [4.19, 7.248, 8.434], [8.236, 1.189, 9.34], [9.948, 6.637, 5.87], [6.011, 10.142, 7.804], [7.526, 5.428, 6.176], [4.902, 7.336, 9.951], [5.747, 3.474, 6.578], [5.619, 0.765, 10.869], [4.978, 2.168, 7.118], [4.773, 1.794, 16.591], [2.531, 6.029, 15.347], [4.911, 2.234, 8.761], [9.001, 5.64, 6.725], [8.849, 9.716, 14.008], [5.216, 6.1, 6.538], [1.629, 1.094, 8.062], [2.393, 2.006, 11.187], [0.963, 3.523, 8.225], [4.436, 10.258, 10.415], [9.71, 9.103, 10.483], [6.721, 5.654, 17.338], [6.336, 2.489, 12.972], [5.626, 6.526, 13.779], [4.349, 5.984, 10.692], [7.242, 3.57, 13.799], [0.925, 2.006, 10.439], [6.573, 4.87, 8.631], [2.074, 9.091, 7.716], [7.447, 4.377, 16.594], [5.806, 3.14, 11.554], [2.153, 2.315, 12.793], [9.027, 6.664, 13.104], [1.266, 6.444, 19.801], [6.244, 4.941, 7.024], [4.938, 7.596, 7.066], [1.471, 7.997, 8.711], [6.199, 8.6, 7.338], [1.042, 6.544, 6.187], [1.518, 5.007, 5.903], [0.704, 3.779, 6.623], [10.2, 9.514, 20.348], [1.997, 0.691, 16.707], [6.501, 6.525, 22.779], [10.001, 4.002, 22.59], [6.652, 3.977, 20.447], [8.251, 5.409, 23.072], [8.247, 9.289, 24.525], [0.124, 7.596, 20.101], [6.501, 4.0, 22.588], [8.281, 5.165, 21.044], [3.001, 6.524, 22.781], [3.041, 9.888, 18.707], [4.75, 5.41, 23.072], [1.249, 0.162, 23.057], [8.254, 6.85, 24.592], [3.098, 2.077, 18.915], [10.0, 1.281, 22.772], [9.645, 1.829, 19.042], [2.675, 7.244, 19.886], [4.965, 2.708, 20.391], [4.652, 5.229, 20.836], [4.748, 9.29, 24.529], [4.751, 6.849, 24.595], [1.415, 10.281, 20.955], [6.498, 9.253, 22.576], [4.749, 4.036, 24.541], [10.001, 6.527, 22.77], [4.748, 1.594, 24.586], [10.001, 9.256, 22.574], [6.501, 7.999, 24.162], [4.41, 6.248, 18.934], [4.741, 10.467, 20.95], [3.001, 9.25, 22.575], [9.708, 3.569, 20.503], [1.154, 1.566, 18.558], [6.727, 2.749, 18.511], [6.434, 5.515, 18.964], [1.249, 5.41, 23.07], [10.001, 7.997, 24.157], [1.251, 4.036, 24.542], [1.25, 1.593, 24.588], [3.115, 4.76, 18.725], [3.001, 7.999, 24.162], [3.0, 1.276, 22.77], [6.745, 5.994, 14.803], [5.08, 1.572, 18.621], [10.0, 2.743, 24.17], [6.5, 2.742, 24.168], [5.13, 5.649, 16.956], [1.865, 9.228, 17.181], [8.249, 4.036, 24.544], [1.168, 2.731, 20.338], [2.999, 4.0, 22.586], [5.069, 8.015, 19.956], [1.215, 5.245, 20.866], [4.749, 0.16, 23.056], [1.246, 6.848, 24.592], [6.5, 1.277, 22.774], [8.573, 2.813, 17.663], [3.088, 3.601, 20.363], [8.25, 1.594, 24.59], [3.244, 9.144, 20.449], [9.174, 4.415, 18.717], [6.208, 10.464, 18.718], [0.376, 10.038, 18.523], [1.249, 9.288, 24.528], [1.314, 4.704, 16.475], [8.25, 0.163, 23.056], [8.051, 2.623, 20.885], [3.077, 0.526, 10.915], [6.375, 9.472, 20.349], [3.0, 2.742, 24.166], [2.552, 5.308, 9.939], [6.448, 7.075, 12.459], [0.221, 8.837, 13.758], [9.966, 5.628, 16.257], [0.112, 8.264, 16.538], [0.576, 4.302, 14.487], [0.304, 9.216, 11.7], [7.522, 7.041, 17.105], [9.537, 6.982, 17.717], [8.304, 9.969, 20.78], [5.464, 4.024, 15.313], [3.333, 1.366, 15.177], [8.72, 1.812, 15.89], [9.167, 1.252, 13.964], [2.334, 4.404, 13.356], [1.422, 5.252, 11.613], [0.723, 0.234, 14.16], [1.006, 6.027, 18.23], [8.695, 5.066, 14.509], [4.699, 5.199, 13.593], [5.02, 2.281, 13.924], [2.94, 3.379, 15.445], [0.676, 3.038, 17.275]]}, "structure_after_r2SCAN": {"cell_angstrom": [10.5, 10.5, 30.0], "elements": "O O Si O Si O O O O O Si Si O O O O O O O Si O O Si O O O O O Si O O O O Si O Si O Si O O Si O O O Si O O O Si O Si Si Si Si Si O O O O O O O O O Si Si Si Si O Si O Si Hf O O O Hf Hf O O O O O O Hf Hf O O O O O O O O O O O O O O O Hf Hf O O Hf Hf O O Hf Hf O O O Hf O O Hf Hf Hf O Hf O O O O O Hf O O Hf Hf O Hf O O O O Hf Hf O O Hf Hf Po O Po O O O O O Po O Dy Po O Po Po O O O Dy O O O O", "tags": "00010011011110000011101100110101000001010110010010111111110011111000000011221221212122212111122122222211211112222122112211212112221121111212111211111111111111111111111", "positions_angstrom": [[3.497, 2.172, 6.503], [4.709, 10.22, 8.83], [0.591, 2.062, 8.865], [7.369, 2.434, 9.735], [2.102, 1.363, 6.513], [1.678, 7.81, 5.405], [3.249, 3.267, 10.61], [7.476, 1.172, 12.77], [9.574, 1.588, 8.521], [9.02, 0.103, 10.354], [7.608, 6.016, 9.275], [8.134, 6.877, 11.855], [4.895, 7.57, 14.473], [1.025, 2.388, 5.848], [9.637, 4.157, 6.596], [4.038, 8.484, 6.057], [7.383, 0.137, 8.472], [5.687, 0.768, 6.663], [4.641, 8.696, 10.82], [3.575, 7.421, 15.405], [8.54, 8.175, 10.991], [10.448, 8.305, 9.138], [5.786, 2.272, 10.175], [8.176, 5.643, 10.737], [1.365, 6.654, 7.786], [8.922, 6.267, 8.217], [6.515, 7.215, 9.554], [2.21, 7.461, 10.034], [2.509, 8.99, 6.163], [3.632, 7.652, 17.042], [2.26, 10.498, 5.638], [2.667, 8.755, 15.037], [4.19, 7.248, 8.434], [8.236, 1.189, 9.34], [9.948, 6.637, 5.87], [6.011, 10.142, 7.804], [7.526, 5.428, 6.176], [4.93, 7.339, 9.947], [5.747, 3.474, 6.578], [5.596, 0.795, 10.874], [4.978, 2.168, 7.118], [5.048, 1.778, 16.476], [2.737, 6.027, 15.181], [4.911, 2.234, 8.761], [9.001, 5.64, 6.725], [8.963, 9.693, 13.97], [5.216, 6.1, 6.538], [1.629, 1.094, 8.062], [2.422, 1.99, 11.169], [0.963, 3.523, 8.225], [4.443, 10.258, 10.411], [9.739, 9.118, 10.471], [7.006, 5.691, 17.133], [6.516, 2.475, 12.868], [5.844, 6.457, 13.738], [4.373, 5.998, 10.702], [7.439, 3.535, 13.697], [0.937, 2.017, 10.44], [6.573, 4.87, 8.631], [2.074, 9.091, 7.716], [7.743, 4.374, 16.458], [5.883, 3.181, 11.512], [2.255, 2.269, 12.777], [9.196, 6.6, 13.027], [1.531, 6.502, 19.623], [6.244, 4.941, 7.024], [4.938, 7.596, 7.066], [1.471, 7.997, 8.711], [6.199, 8.6, 7.338], [1.042, 6.544, 6.187], [1.518, 5.007, 5.903], [0.704, 3.779, 6.623], [10.471, 9.536, 20.162], [2.216, 0.703, 16.538], [6.813, 6.565, 22.553], [10.313, 4.042, 22.364], [6.971, 3.994, 20.226], [8.562, 5.449, 22.846], [8.558, 9.328, 24.299], [0.371, 7.618, 19.93], [6.812, 4.04, 22.362], [8.594, 5.197, 20.814], [3.312, 6.564, 22.555], [3.299, 9.952, 18.485], [5.062, 5.45, 22.845], [1.561, 0.202, 22.831], [8.565, 6.89, 24.366], [3.399, 2.104, 18.735], [10.311, 1.321, 22.545], [9.947, 1.768, 18.88], [2.936, 7.302, 19.692], [5.259, 2.756, 20.217], [4.909, 5.272, 20.592], [5.06, 9.329, 24.303], [5.062, 6.889, 24.369], [1.708, 10.341, 20.708], [6.809, 9.293, 22.35], [5.06, 4.076, 24.315], [10.312, 6.567, 22.544], [5.06, 1.634, 24.36], [10.312, 9.296, 22.348], [6.813, 8.039, 23.936], [4.683, 6.271, 18.74], [5.051, 10.515, 20.684], [3.312, 9.29, 22.349], [10.016, 3.575, 20.32], [1.466, 1.522, 18.438], [7.017, 2.719, 18.338], [6.734, 5.553, 18.762], [1.561, 5.45, 22.844], [10.312, 8.037, 23.931], [1.563, 4.076, 24.316], [1.561, 1.633, 24.362], [3.349, 4.79, 18.471], [3.312, 8.039, 23.936], [3.311, 1.316, 22.544], [7.004, 5.936, 14.718], [5.376, 1.538, 18.522], [10.312, 2.783, 23.944], [6.811, 2.782, 23.942], [5.402, 5.653, 16.786], [2.101, 9.237, 16.986], [8.56, 4.075, 24.318], [1.472, 2.755, 20.155], [3.31, 4.04, 22.36], [5.323, 8.044, 19.727], [1.52, 5.28, 20.655], [5.06, 0.2, 22.83], [1.557, 6.888, 24.366], [6.811, 1.317, 22.548], [8.879, 2.779, 17.513], [3.377, 3.645, 20.147], [8.561, 1.634, 24.364], [3.527, 9.196, 20.229], [9.464, 4.38, 18.536], [6.524, 10.426, 18.496], [0.645, 9.974, 18.321], [1.56, 9.328, 24.302], [1.604, 4.692, 16.432], [8.561, 0.203, 22.83], [8.354, 2.641, 20.69], [3.063, 0.496, 10.873], [6.673, 9.452, 20.134], [3.312, 2.782, 23.94], [2.58, 5.349, 9.994], [6.592, 7.026, 12.401], [0.318, 8.814, 13.705], [10.24, 5.627, 16.124], [0.318, 8.288, 16.285], [0.841, 4.248, 14.422], [0.341, 9.254, 11.668], [7.809, 7.079, 16.917], [9.801, 7.027, 17.51], [8.586, 9.989, 20.557], [5.73, 3.937, 15.263], [3.586, 1.371, 15.103], [8.989, 1.88, 15.655], [9.359, 1.204, 13.783], [2.579, 4.349, 13.331], [1.559, 5.305, 11.7], [0.855, 0.177, 14.109], [1.248, 6.095, 18.063], [8.958, 4.971, 14.423], [4.91, 5.134, 13.59], [5.219, 2.242, 13.831], [3.218, 3.38, 15.371], [0.95, 3.018, 17.159]]}, "notes_on_the_results": {"known_limit": "Where our DFT code holds a lanthanide's 4f shell in the core, it uses pslibrary's PAW files with an added f projector. That projector was set by agreement with VASP, so a repeat in VASP isn't wholly independent. "}, "run_times": ["melt and quench of 2 cells with the learned potential PET-MAD, 64 runs (167 atoms): 2,096 to 4,806 s each on 4 vCPUs (AMD EPYC, Intel Xeon).", "r²SCAN relaxation in our DFT code, 128 runs (167 atoms): 538 to 2,374 s each on 16 vCPUs (AMD EPYC, Intel Xeon).", "HSE06 single point in our DFT code, 4 runs (167 atoms): 766 to 1,958 s each on 16 vCPUs (AMD EPYC, Intel Xeon)."]}